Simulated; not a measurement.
{"formula": "ZrMnPt2", "space_group": "I-4m2", "property": "relaxed structure and formation energy", "method": {"name": "r²SCAN", "program": "our DFT code", "known_error": "On magnetic metals in our tests, it missed measured formation enthalpies by 0.08 eV per atom and volumes by 2% on average. Its competing phases and elements may have used any of our builds. Put on one zero, their energies agreed within 0.13 meV per atom in nine of ten, but about one magnetic run in fifty ended in another state."}, "notes": ["A learned potential took the relaxation's first steps, and DFT finished it. No distortion of lower symmetry was looked for, except any that an order of spins or orbitals brings, so the crystal may be unstable against one.", "The values with spin–orbit coupling rest on a further run, with no atom moved and the spins started along c. All the others leave it out. In our tests on six compounds, our DFT code and VASP differed by 0.01 eV per atom on average in the coupling's effect on the formation energy.", "The hull is built from a list of measured and predicted phases of these elements, in the same method. Most of those were relaxed by a learned potential and then loosely by DFT, which in a few left the potential's cell as it was.", "In our tests the cohesive energies of 22 transition metals missed by 0.4 eV per atom on average, and a compound carries its elements' errors in proportion.", "The states at the Fermi level are averaged over about 0.1 eV.", "A label such as Pt1 counts that element's sites, in the structure's order.", "The formation energy is relative to ω-Zr (lower in r²SCAN than its usual form), antiferromagnetic δ-Mn (lower in r²SCAN than its usual form) and fcc Pt.", "Our list of phases has no other structure of this formula, so none was compared.", "r²SCAN can give a metal moments that are too large, or that the real one lacks, and can choose the wrong order."], "structure": {"cell": {"a": 3.928, "c": 8.484}, "sites": [["Zr", "2a", 0, 0, 0], ["Mn", "2c", 0, 0.5, 0.25], ["Pt", "2b", 0, 0, 0.5], ["Pt", "2d", 0, 0.5, 0.75]], "relaxed_in": "r²SCAN", "before_relaxation": {"source": "a calculated one from the Alexandria database", "space_group": "I-4m2", "cell": {"a": 3.955, "c": 8.434}, "sites": [["Zr", "2a", 0, 0, 0], ["Mn", "2c", 0, 0.5, 0.25], ["Pt", "2b", 0, 0, 0.5], ["Pt", "2d", 0, 0.5, 0.75]]}}, "values": {"formation_energy_eV_per_atom": -0.913, "energy_above_hull_meV_per_atom": 70, "cohesive_energy_eV_per_atom": 5.98, "band_gap_eV": 0.0, "states_at_fermi_level_per_eV_per_atom": 0.36, "unenhanced_sommerfeld_coefficient_mJ_per_K2_per_mol_of_atoms": 0.84, "density_g_per_cm3": 13.61, "volume_Å3_per_atom": 16.37, "magnetic_order": "ferromagnetic", "kind_of_order_is_decided_in_this_method": true, "net_moment_μB_per_formula_unit": 3.83, "formation_energy_with_spin_orbit_eV_per_atom": -0.895, "band_gap_with_spin_orbit_eV": 0.0, "states_at_fermi_level_with_spin_orbit_per_eV_per_atom": 0.36, "dimensions_of_bonding": 3, "is_polar": false, "nearest_neighbours_Å": {"Mn–Pt": 2.78, "Zr–Pt": 2.78}, "neighbours": {"Zr": "8 Pt (4 at 2.78 and 4 at 2.89 Å) and 4 Mn at 2.89 Å [cuboctahedron]", "Mn": "8 Pt (4 at 2.78 and 4 at 2.89 Å) and 4 Zr at 2.89 Å [cuboctahedron]", "Pt1": "4 Zr at 2.78 Å, 4 Mn at 2.89 Å and 4 Pt at 2.89 Å [cuboctahedron]", "Pt2": "4 Mn at 2.78 Å, 4 Zr at 2.89 Å and 4 Pt at 2.89 Å [cuboctahedron]"}, "shortest_distances_of_other_pairs_Å": {"Zr–Zr": 3.93, "Mn–Mn": 3.93}, "lowest_mixture_of_other_formulas": [{"formula": "MnPt", "space_group": "P4/mmm", "share_of_atoms": 0.5, "formation_energy_eV_per_atom": -0.76, "structure_is_from": "the Materials Project"}, {"formula": "ZrPt", "space_group": "Cmcm", "share_of_atoms": 0.5, "formation_energy_eV_per_atom": -1.207, "structure_is_from": "the Materials Project"}], "energy_above_that_mixture_meV_per_atom": 70}, "run_times": {"relaxation_and_ground_state": ["The learned potential PET-OMat, first guess at the structure, which DFT may not use (4 atoms): 10 s on 4 vCPUs (Intel Xeon).", "Our DFT code, r²SCAN single point, 5 runs (spin-polarised): from 7 s (4 atoms, 128 k-points) to 37 s (8 atoms, 300 k-points, light settings) on 4 vCPUs (Intel Xeon), summing to 1.7 min.", "Our DFT code, r²SCAN single point, 4 runs (spin-polarised): from 17 s (8 atoms, 300 k-points, light settings) to 2.5 min (16 atoms, 1,152 k-points) on 16 vCPUs (Intel Xeon), summing to 4.0 min.", "Our DFT code, r²SCAN relaxation (4 atoms, 600 k-points, spin-polarised, 5 steps): 26 s on 4 vCPUs (Intel Xeon).", "Our DFT code, r²SCAN relaxation, 4 runs (spin-polarised): from 22 s (4 atoms, 3,200 k-points, 4 steps) to 87 s (16 atoms, 150 k-points, 5 steps) on 16 vCPUs (Intel Xeon), summing to 2.9 min.", "Our DFT code, r²SCAN single point with band energies (4 atoms, 4,608 k-points, bands at 278 k-points, spin-polarised): 33 s on 16 vCPUs (Intel Xeon).", "Our DFT code, r²SCAN single point with density of states (4 atoms, 2,025 k-points, spin-polarised): 43 s on 4 vCPUs (Intel Xeon).", "Our DFT code, r²SCAN+SOC single point with density of states (4 atoms, 2,025 k-points): 35 s on 16 vCPUs (Intel Xeon).", "Together these used 2.4 vCPU-hours."]}}